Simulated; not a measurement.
{"reaction": "AgEt → Ag + Et", "what": "Loss of Et from ethylsilver as a radical, in the gas", "ligands": {"Et": "ethyl"}, "about": "Each species is calculated as one uncharged molecule in vacuum, in its lowest form found, whatever its form in a real solid, liquid or vapour. Molecules are chosen to fill series, and some have never been made.", "series": ["Loss of Et from MEt as a radical, in the gas", "Loss of X from AgX as a radical, in the gas"], "method": {"program": "The DFT code, in Gaussian basis sets, with all electrons and scalar relativity (X2C).", "structures": "Shapes, conformers and spins were searched with the learned potential OrbMol-v2. The lowest few of each spin were then relaxed in PBE0-D3(BJ), which also gave the harmonic vibrations. That used x2c-TZVPPall on C and H, and the energies' basis on other atoms.", "energies": "Single points on those structures, each with a search for lower electronic states, in x2c-TZVPPall (quadruple zeta from K on) with added diffuse functions, and with no counterpoise correction. Open shells are unrestricted, and so is a singlet where that lowers it. Each species has the spin that is lowest in ωB97M-V, which is the main method. ωB97M(2) is a double hybrid. Its second-order term can fail badly for a partly filled d shell, above all in the first row.", "CCSD(T)": "On restricted Hartree–Fock orbitals, in x2c-TZVPPall, plus MP2's change on going to x2c-QZVPPall with added diffuse functions. Hf to Hg instead have cc-pwCVTZ-PP and cc-pwCVQZ-PP, with core potentials. The valence is correlated, with any shells just under it, and the rest is frozen. It isn't extrapolated to a complete basis.", "thermal_terms": "An ideal gas at 1 bar, of rigid rotors with PBE0-D3(BJ)'s unscaled harmonic vibrations. The entropy of modes under about 100 cm⁻¹ is damped by Grimme's formula. Only one conformer counts, so entropies and free energies of floppy molecules are rough. All the methods share these terms, and the spin–orbit shift.", "charges_and_bond_orders": "Intrinsic charges and spin populations come from the DFT code's own form of intrinsic atomic orbitals, and bond orders are Wiberg–Mayer indices in similar orbitals.", "spin_orbit_coupling": "Its shift is that of self-consistent two-component PBE0, in a triple-zeta basis with spin–orbit core potentials on heavy atoms. A light degenerate radical has its first-order lowering instead, and a free F, Cl or Br atom has its hydride's shift plus that lowering (an atom's from the DFT code's built-in PBE atom)."}, "check_against_measurements": "On 30 measured transition metals' bond enthalpies (nearly all to F, Cl or methyl, and none of them to Zr or Hf), ωB97M-V is off by a mean of 18 kJ/mol (4.8%), and passes the marks that were set beforehand. Its changes between like molecules are 23% off, and 47 of the 49 clear ones have the right sign. The other methods' mean errors are PBE0-D3(BJ) 3.7%, r²SCAN-D4 6.2%, ωB97M(2) 5.3%, CCSD(T) 3.8% on 25. CCSD(T)'s leaves out 1 case with a free Cu atom or opposed spins, withheld by a rule made after this check showed that such values can be far off.", "check_of_the_search": "Of 139 random reactions that were searched again, with 2.5 times the effort and other random starts, 0 of 263 species and 2 of 32 saddles came out over 4 kJ/mol lower. The largest fall in a barrier was 41 kJ/mol (13%). The reaction enthalpies moved by a mean of 0.1 kJ/mol (0.04%). That leaves out 1 whose repeat hadn't ended.", "products_less_reactants": {"enthalpy_at_298_K_kJ_per_mol": {"ωB97M-V": 161.3, "PBE0-D3(BJ)": 149.7, "r²SCAN-D4": 152.9, "ωB97M(2)": 162.5, "CCSD(T)": 168.4}, "agreement": "The 5 values agree on its sign. They span 19 kJ/mol, or 12% of ωB97M-V's.", "its_parts_kJ_per_mol": {"ωB97M-V electronic energy": 167.9, "spin–orbit shift": 0.5, "PBE0-D3(BJ) zero-point energy": -11.9, "heating to 298 K": 4.8}, "PBE0-D3(BJ)_entropy_at_298_K_J_per_mol_K": 132, "ωB97M-V_Gibbs_energy_at_1_bar_kJ_per_mol": {"298 K": 122, "500 K": 95, "700 K": 69}, "D3(BJ)_dispersion's_part_of_PBE0's_value_kJ_per_mol": 6.0}, "the_broken_bond_in_PBE0-D3(BJ)": {"ligand": "Et", "distances_Å": {"Ag–C": 2.109}, "bond_order": 0.92, "relaxed_force_constant_N_per_m": 152, "ligand's_intrinsic_charge_e": -0.26, "ligand's_Bader_charge_e": -0.16, "electronic_energy_to_part_the_unrelaxed_fragments_kJ_per_mol": 181, "their_relaxation_afterwards_kJ_per_mol": {"the rest": 0, "the ligand": -25}}, "ceilings_on_the_rate": {"method": "A rough ceiling, as no path was searched: the equilibrium constant, times the rate at which the two products would rejoin if every collision of hard spheres 5 Å across did so, and at most kT/h. A barrier to rejoining, a change of spin or the need to line up makes the real rate lower, perhaps by powers of ten. It's the forward rate alone, in the high-pressure limit, so a small molecule at a reactor's pressure can be far slower, and a surface far faster. The rates aren't checked against measurements, and an error of 10 kJ/mol changes one 8-fold at 300 °C. The methods share their entropies, whose error can be tenfold too, and isn't in the spread.", "200 °C": {"log10_of_the_rate_per_s": {"ωB97M-V": -1.0, "PBE0-D3(BJ)": 0.3, "r²SCAN-D4": -0.1, "ωB97M(2)": -1.1, "CCSD(T)": -1.8}, "spread_across_methods_in_powers_of_ten": 2.1, "in_ωB97M-V": {"set_by": "the products' parting", "ΔH_kJ_per_mol": 162, "log10_of_the_prefactor_of_exp(−ΔH/RT)_per_s": 16.9}}, "300 °C": {"log10_of_the_rate_per_s": {"ωB97M-V": 2.1, "PBE0-D3(BJ)": 3.1, "r²SCAN-D4": 2.8, "ωB97M(2)": 2.0, "CCSD(T)": 1.4}, "spread_across_methods_in_powers_of_ten": 1.7, "in_ωB97M-V": {"set_by": "the products' parting", "ΔH_kJ_per_mol": 163, "log10_of_the_prefactor_of_exp(−ΔH/RT)_per_s": 16.9}}, "400 °C": {"log10_of_the_rate_per_s": {"ωB97M-V": 4.2, "PBE0-D3(BJ)": 5.1, "r²SCAN-D4": 4.9, "ωB97M(2)": 4.1, "CCSD(T)": 3.7}, "spread_across_methods_in_powers_of_ten": 1.5, "in_ωB97M-V": {"set_by": "the products' parting", "ΔH_kJ_per_mol": 163, "log10_of_the_prefactor_of_exp(−ΔH/RT)_per_s": 16.8}}}, "species": [{"species": "AgEt", "name": "ethylsilver", "formula": "C2H5Ag", "spin": "singlet", "spins_tried": ["singlet", "triplet"], "starts_relaxed": {"by the learned potential": 21, "by DFT, until clearly higher": 9}, "in_PBE0-D3(BJ)": {"bonds_to_the_centre": [{"ligand": "Et", "count": 1, "distances_Å": {"Ag–C": 2.109}, "bond_order": 0.92, "relaxed_force_constant_N_per_m": 152, "ligand's_intrinsic_charge_e": -0.26}], "centre's_charge_e": {"intrinsic": 0.26, "Bader": 0.16}, "dipole_moment_D": 1.59, "highest_filled_level_eV": -5.89, "orbital_gap_eV": 4.08, "zero_point_energy_kJ_per_mol": 167.7, "entropy_at_298_K_J_per_mol_K": 296, "strongest_harmonic_infrared_bands_[cm⁻¹,km/mol]": [[623, 35], [1042, 18], [1138, 149], [3001, 54], [3087, 25]], "atoms_Å": "Ag 0.000 0.000 0.000; C 0.273 2.962 -0.741; C 1.058 1.820 -0.129; H -0.041 2.746 -1.763; H -0.625 3.199 -0.168; H 0.881 3.876 -0.778; H 1.361 2.032 0.896; H 1.949 1.577 -0.709"}}, {"species": "Ag", "name": "silver atom", "formula": "Ag", "spin": "doublet", "⟨S²⟩_in_ωB97M-V": 0.75, "in_PBE0-D3(BJ)": {"centre's_intrinsic_spin_population": 1.0, "dipole_moment_D": 0.0, "highest_filled_level_eV": -5.29, "orbital_gap_eV": 2.48, "zero_point_energy_kJ_per_mol": 0.0, "entropy_at_298_K_J_per_mol_K": 173, "atoms_Å": "Ag 0.000 0.000 0.000"}}, {"species": "Et", "name": "ethyl radical", "formula": "C2H5", "smiles": "[CH2]C", "spin": "doublet", "⟨S²⟩_in_ωB97M-V": 0.753}], "run_times": ["search over shapes, conformers and spins, with the learned potential OrbMol-v2, 2 runs (7 to 8 atoms): 14 to 17 s each on 4 vCPUs (AMD EPYC, Intel Xeon).", "PBE0-D3(BJ) relaxations and vibrations, in the DFT code, 3 runs (1 to 8 atoms): 11 to 281 s each on 4 vCPUs (AMD EPYC).", "single points in four functionals, with PBE0's charges and bond orders, in the DFT code, 3 runs (1 to 8 atoms): 19 to 112 s each on 4 vCPUs (AMD EPYC).", "PBE0 single points without and with spin–orbit coupling, in the DFT code, 3 runs (1 to 8 atoms): 4 to 7 s each on 4 vCPUs (AMD EPYC).", "CCSD(T) in a triple-zeta basis, and MP2 in a quadruple-zeta one, in the DFT code (8 atoms): 33 s on 8 vCPUs (AMD EPYC).", "CCSD(T) in a triple-zeta basis, and MP2 in a quadruple-zeta one, in the DFT code, 2 runs (1 to 7 atoms): 6 to 9 s each on 4 vCPUs (AMD EPYC).", "PBE0-D3(BJ) single points of the two unrelaxed fragments, in the DFT code (1 atoms): 7 s on 4 vCPUs (AMD EPYC)."]}